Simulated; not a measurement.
{"fragment": "RuCl2(CO)3", "formula": "RuC3O3Cl2", "face": "CsCl-type RuSi(110)", "about": "Part of a network of reactions for the thermal atomic layer deposition of RuSi on itself. The slab was cut from the crystal at rev-vdW-DF2's lattice (a = 2.931 Å), and is 6.3 Å thick, with its lowest 50% of atoms held and Ru and Si outermost. In rev-vdW-DF2 it had the lowest surface energy of 8 endings of 5 low-index faces that aren't polar, each in its smallest cell, at chemical potentials midway between those of the film's equilibria with its two neighbouring solids. In rev-vdW-DF2's tests of this slab with Cl, CO and an adatom, a finer k-mesh than the energies' moved an energy of adsorption by up to 0.03 eV (1.5%), a wider cell (where the site was the same) by 0.02 eV (1.1%), and more held layers by 0.04 eV (2.2%), where the percentages are of those energies' mean size. The film is taken to be this form of the crystal, though it may grow in another, or be amorphous.", "method": "Plane-wave PAW DFT. rev-vdW-DF2 made the structures and vibrations, from starts that learned potentials proposed, and r²SCAN+rVV10, optB88-vdW and RPBE are single points on those structures. optB88-vdW is close kin to rev-vdW-DF2, so their agreement shows little, and RPBE has no dispersion, so it binds large fragments too weakly. A star marks what is adsorbed. Each fragment is alone in its cell on a clean face, where a film that grows is crowded and rough. Energies are electronic, with no zero-point energy unless they say so. The slab is Ru32Si32, with its lowest 32 atoms held, in a cell of 0.97 nm² by 25 Å, with a dipole correction. Its k-mesh is 2×2 shifted for structures and 3×3 for energies, which are extrapolated from a Gaussian smearing of 0.2 eV. Each energy had a search for lower electronic states. rev-vdW-DF2's also tested for a magnet, and the other methods have spin only where it found one. Free molecules and solids were relaxed in rev-vdW-DF2 too, in cells and meshes of their own, and each method has one cutoff for them and the slab. Atoms count as bonded within 1.22 times the sum of their covalent radii plus 0.1 Å, and hollows of different stacking aren't told apart. Wavenumbers are with the slab held still, so by the reduced mass the stretch of a bond to one of its atoms is too low, by up to about half where that atom is much the lighter.", "search": "The learned potential PET-MAD relaxed 112 starts, which were made by bringing the free molecule down onto the face, and as that could put its centre on the slab, 72 more that were docked. It then tried 96 changes to the lowest. Another learned potential relaxed 144 more starts. DFT relaxed 2 of the proposed structures.", "known_errors": ["Against 9 binding energies of H, O and small molecules on Ru, Rh and Ir, derived from measurements, the mean absolute error was 0.33 eV (29% of the mean size) in rev-vdW-DF2, 0.49 (43%) in r²SCAN+rVV10, 0.33 (29%) in optB88-vdW and 0.29 (25%) in RPBE. In rev-vdW-DF2, all of them were too strong. RPBE's error is mostly that of NH₃ and two alkanes, which it binds too weakly or not at all. In rev-vdW-DF2, 7 differences between them of over 0.2 eV (0.61 on average) were 25% off, and 100% had the right sign. So rev-vdW-DF2 missed our pass mark (0.2 eV and 25%, with differences under 50% off and 85% right in sign). Trends between faces are barely tested. No measured case had a halogen, a precursor or a large ligand, or was on Mo or a compound.", "In all 26 whole reactions that were checked against tabulated enthalpies (of metal halides, carbonyls and RuO₄), all four methods put the way from the gaseous precursor to the film too far uphill, by a mean 1.6 to 1.9 eV a molecule (47% to 57% of the mean size). Their spread doesn't show this error, and how it's shared among the steps is unknown.", "A random 75 early fragments were searched again, about three times as hard and from another seed. In rev-vdW-DF2 that found a state over 0.1 eV lower (3% of a mean formation energy) in 6 of them, by at most 0.8 eV. The larger ones among them had had about 50 to 65 starts on PET-MAD, where later ones have 112."], "first_starts_that_became_something_else_on_PET-MAD": {"RuCl(CO)3* + Cl*": 3}, "adsorption_energy_eV": {"reaction": "RuCl2(CO)3(g) → RuCl2(CO)3*", "rev-vdW-DF2": -3.15, "r²SCAN+rVV10": -3.37, "optB88-vdW": -3.1, "RPBE": -1.18, "range": "2.19 eV, 81% of their mean size (0.27 eV without RPBE)", "signs": "agree"}, "formation_energy_eV": {"reaction": "Ru(solid) + 3 CH4(g) + 3 H2O(g) + 2 HCl(g) → RuCl2(CO)3* + 10 H2(g)", "rev-vdW-DF2": 2.88, "r²SCAN+rVV10": 3.41, "optB88-vdW": 2.51, "RPBE": 4.92, "range": "2.41 eV, 70% of their mean size (0.90 eV without RPBE)", "signs": "agree"}, "desorption": {"about": "Whole, by detailed balance with an ideal gas, assuming that every collision sticks with no barrier, on 15 sites a nm². It may react sooner. The adsorbate's atoms vibrate harmonically on a rigid slab, with imaginary modes and those under 50 cm⁻¹ raised to that, which understates the entropy of what is loosely bound.", "°C": [200, 300, 400], "rev-vdW-DF2_zero_point_change_on_adsorbing_eV": -0.03, "free_energy_of_adsorption_at_10_Pa_eV": {"rev-vdW-DF2": [-1.72, -1.43, -1.14], "r²SCAN+rVV10": [-1.94, -1.65, -1.36], "optB88-vdW": [-1.67, -1.37, -1.09], "RPBE": [0.25, 0.54, 0.83]}, "log10_rate_constant_per_s": {"rev-vdW-DF2": [-14.7, -8.9, -4.9], "r²SCAN+rVV10": [-17.0, -10.8, -6.6], "optB88-vdW": [-14.1, -8.4, -4.5], "RPBE": [6.4, 8.4, 9.9], "range": [23.4, 19.2, 16.5], "range_without_RPBE": [2.9, 2.4, 2.1]}}, "in_rev-vdW-DF2": {"bonded": "Ru to 2 Ru and 1 Si; C to 1 Ru (×2); Cl to 1 Ru (×2)", "bonds_to_the_slab_Å": {"Ru1–Si(s)": [2.44], "Ru1–Ru(s)": [2.92, 2.92], "C2–Ru(s)": [2.18], "C6–Ru(s)": [2.18], "Cl8–Ru(s)": [2.53], "Cl9–Ru(s)": [2.53]}, "own_bonds_Å": {"Ru1–C2": 1.99, "C2–O3": 1.18, "Ru1–C4": 1.96, "C4–O5": 1.14, "Ru1–C6": 1.99, "C6–O7": 1.18, "Ru1–Cl8": 2.54, "Ru1–Cl9": 2.54}, "bader_charge_e": -0.99, "bader_charges_e": {"Ru1": 0.64, "C2": 0.78, "O3": -1.1, "C4": 1.02, "O5": -1.07, "C6": 0.78, "O7": -1.1, "Cl8": -0.47, "Cl9": -0.47}, "work_function_eV": {"clean": 5.14, "with_it": 5.63}, "d_band_centre_of_the_bonded_atoms_when_clean_eV": -1.33, "largest_move_of_a_slab_atom_Å": 0.15, "wavenumbers_cm-1": "47 51 52 66 69 96 111 136 142 179 195 200 204 219 233 319 360 390 408 418 437 463 498 546 1789 1809 2053", "poses_and_their_eV_above_it_on_the_structures_mesh": [["Ru to 2 Ru and 1 Si; C to 1 Ru (×2); Cl to 1 Ru (×2)", 0.0], ["Ru to 1 Ru and 1 Si; C to 1 Ru; Cl to 1 Ru (×2)", 0.33]], "structure_Å": "Ru1 0.00 0.00 2.15; C2 -0.30 1.97 2.16; O3 -0.44 2.89 2.88; C4 -0.04 0.03 4.11; O5 -0.10 0.07 5.25; C6 -1.96 -0.36 2.16; O7 -2.87 -0.53 2.88; Cl8 2.52 0.25 2.23; Cl9 0.60 -2.46 2.23; Si(s) 0.70 -0.50 -0.14; Ru(s) -0.24 1.94 -0.02; Ru(s) -1.91 -0.42 -0.02; Ru(s) 3.24 -0.46 -0.09; Ru(s) 1.51 -2.91 -0.09"}, "run_times": ["a search for a fragment's poses with the learned potential PET-MAD (73 atoms): 981 s on 16 vCPUs (AMD EPYC).", "relaxations with a learned potential, and not DFT (73 atoms): 16 s on one shared H100.", "rev-vdW-DF2 relaxation of a slab, 3 runs (64 to 73 atoms): 22 to 209 s each on 16 vCPUs (AMD EPYC).", "rev-vdW-DF2 single point on a slab, with a search for lower electronic states, 3 runs (64 to 73 atoms): 13 to 269 s each on 16 vCPUs (AMD EPYC).", "r²SCAN+rVV10 single point on a slab, with a search for lower electronic states, 2 runs (64 to 73 atoms): 79 to 159 s each on 16 vCPUs (AMD EPYC).", "optB88-vdW single point on a slab, with a search for lower electronic states, 2 runs (64 to 73 atoms): 22 to 49 s each on 16 vCPUs (AMD EPYC).", "RPBE single point on a slab, with a search for lower electronic states, 2 runs (64 to 73 atoms): 19 to 36 s each on 16 vCPUs (AMD EPYC).", "rev-vdW-DF2 force constants of an adsorbate by finite differences in the DFT code, 2 runs (73 atoms): 383 to 445 s each on 16 vCPUs (AMD EPYC)."]}